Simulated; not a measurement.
{"formula": "LaNiIO6", "space_group": "P312", "property": "phonon spectrum", "method": {"name": "harmonic phonons by finite displacements in r²SCAN", "program": "The DFT code for the forces and phonopy 4.13 for the dynamical matrices, with our own scripts for the force constants, their interpolation and the sums", "known_error": "In our tests of r²SCAN on magnetic insulators, mostly with a U, the highest optical frequency at Γ, without any longitudinal shift, was typically 1% from the measured one and at worst 35% (17 crystals), and the entropy, which lacks the spins' part, up to 22% too low (4). Those tests had phonopy's usual interpolation, and not this one, which hasn't been tested against measurement. It's least sure for the softest sound waves, which it can make too stiff or too soft, and so for the displacements, above all in layers, chains or molecules."}, "notes": ["The force constants are from frozen waves at 6 distinct wavevectors, on a superlattice that is at least 10 Å across.", "In its magnetic state the force constants repeat in a cell 2 times the primitive one, in which modes are counted.", "The LO–TO splitting is from Born charges and ε∞ found by perturbation theory with PBEsol+U, on the crystal as relaxed in PBEsol+U, with a U of 6.2 eV on Ni, so the longitudinal modes and the highest frequency are less sure than the rest.", "The modes are counted in a larger cell than the crystal's primitive one, and each wave holds several of the crystal's own. So Γ, the zone's boundary and a wave that doubles the cell are here the larger cell's, and no frequency counts as the crystal's value at one of those.", "The sums over the modes are given whether or not the crystal survives to each temperature, and leave out anharmonicity, thermal expansion and the spins' part.", "An instability between the calculated wavevectors could be missed, as could a weak one to a uniform strain.", "The Debye temperature is that of a Debye spectrum with the same mean frequency, and can lie far from the usual one, which rests on the sound waves.", "Wavevectors q are in the reciprocal axes of the conventional cell.", "The values leave out spin–orbit coupling.", "The remaining notes are on the crystal's structure and ground state.", "r²SCAN can choose the wrong magnetic order, or give one to a crystal that really has none."], "caution": "The crystal's structure or ground state is in some doubt; see the notes after the results.", "structure": {"cell": {"a": 5.194, "c": 5.175}, "sites": [["La", "1a", 0, 0, 0], ["Ni", "1d", "1/3", "2/3", 0.5], ["I", "1f", "2/3", "1/3", 0.5], ["O", "6l", 0.3807, 0.024, 0.7078]], "relaxed_in": "r²SCAN", "starting_structure": "a calculated one from the Alexandria database"}, "values": {"has_imaginary_modes": false, "highest_frequency_cm-1": 741, "dispersion_in_the_larger_cell_cm-1": {"(ζ, 0, 0)": {"ζ = 0": [0, 0, 0, 39, 89, 105, 113, 121, 124, 126, 152, 155, 173, 174, 210, 210, 218, 220, 244, 259, 275, 285, 287, 288, 305, 331, 331, 342, 349, 357, 409, 425, 429, 434, 451, 463, 468, 476, 479, 527, 535, 562, 595, 603, 615, 623, 627, 639, 657, 664, 698, 712, 714, 728], "ζ = 1/4*": [37, 66, 68, 91, 104, 105, 107, 112, 122, 124, 146, 146, 165, 177, 200, 210, 215, 227, 240, 262, 267, 287, 288, 290, 298, 319, 337, 345, 345, 360, 417, 418, 432, 440, 442, 460, 474, 478, 478, 501, 558, 561, 600, 613, 621, 623, 626, 637, 657, 660, 699, 707, 712, 724], "ζ = 1/2": [39, 56, 75, 89, 105, 109, 113, 116, 123, 126, 149, 155, 173, 174, 218, 220, 225, 233, 244, 248, 255, 259, 282, 288, 288, 300, 344, 349, 356, 357, 425, 427, 429, 431, 447, 463, 468, 479, 479, 486, 562, 567, 603, 604, 624, 627, 639, 639, 656, 657, 694, 698, 712, 722]}, "(ζ, ζ, 0)": {"ζ = 0": [0, 0, 0, 39, 89, 105, 113, 121, 124, 126, 152, 155, 173, 174, 210, 210, 218, 220, 244, 259, 275, 285, 287, 288, 305, 331, 331, 342, 349, 357, 409, 425, 429, 434, 451, 463, 468, 476, 479, 527, 535, 562, 595, 603, 615, 623, 627, 639, 657, 664, 698, 712, 714, 728], "ζ = 1/3*": [74, 74, 84, 89, 102, 110, 114, 121, 121, 125, 129, 159, 167, 187, 196, 203, 214, 231, 251, 264, 270, 273, 288, 295, 298, 301, 339, 343, 349, 361, 415, 422, 424, 425, 451, 469, 476, 478, 482, 486, 552, 570, 609, 613, 615, 620, 627, 644, 657, 672, 698, 702, 709, 721], "ζ = 1/2": [56, 75, 82, 82, 99, 99, 109, 116, 123, 124, 149, 173, 182, 185, 196, 196, 225, 233, 248, 255, 281, 281, 282, 294, 300, 320, 337, 337, 344, 356, 405, 405, 427, 431, 447, 479, 482, 482, 486, 497, 525, 567, 604, 612, 612, 624, 639, 652, 652, 656, 694, 710, 723, 741]}, "(0, 0, ζ)": {"ζ = 0": [0, 0, 0, 39, 89, 105, 113, 121, 121, 126, 152, 155, 174, 187, 210, 210, 218, 220, 244, 259, 285, 285, 287, 288, 299, 331, 331, 342, 349, 357, 409, 409, 425, 429, 463, 468, 476, 476, 479, 491, 527, 562, 595, 595, 603, 627, 639, 657, 664, 664, 698, 712, 714, 737], "ζ = 1/4*": [48, 51, 69, 84, 84, 89, 114, 117, 118, 122, 154, 166, 173, 188, 197, 209, 218, 231, 245, 257, 280, 284, 286, 295, 296, 332, 334, 336, 345, 359, 406, 407, 426, 437, 445, 477, 479, 480, 483, 494, 526, 564, 595, 609, 612, 625, 627, 658, 659, 662, 696, 711, 716, 741], "ζ = 1/2": [56, 75, 82, 82, 99, 99, 109, 116, 123, 124, 149, 173, 182, 185, 196, 196, 225, 233, 248, 255, 281, 281, 282, 294, 300, 320, 337, 337, 344, 356, 405, 405, 427, 431, 447, 479, 482, 482, 486, 497, 525, 567, 604, 612, 612, 624, 639, 652, 652, 656, 694, 710, 723, 741]}}, "density_of_states": {"bin_width_cm-1": 40, "percent_of_modes": [0, 5, 10, 7, 5, 7, 6, 8, 7, 1, 7, 8, 3, 2, 2, 9, 5, 6, 2]}, "mean_frequency_cm-1": 363, "mean_frequency_by_element_cm-1": {"La": 121, "Ni": 232, "I": 277, "O": 440}, "debye_temperature_of_the_mean_frequency_K": 697, "widest_gap_cm-1": 35, "branch_groups": [{"branches": 30, "range_cm-1": [0, 370], "kinetic_energy_percent": {"O": 47, "La": 20, "Ni": 19, "I": 14}}, {"branches": 12, "range_cm-1": [405, 570], "kinetic_energy_percent": {"O": 89}}, {"branches": 8, "range_cm-1": [592, 672], "kinetic_energy_percent": {"O": 93}}, {"branches": 4, "range_cm-1": [688, 741], "kinetic_energy_percent": {"O": 94}}], "zero_point_energy_meV_per_atom": 67.6, "vibrational_free_energy_meV_per_atom": {"50 K": 67, "100 K": 66, "200 K": 56, "298 K": 39, "600 K": -47, "1000 K": -218}, "vibrational_entropy_J_per_K_mol_atoms": {"50 K": 1.5, "100 K": 5.2, "200 K": 13.0, "298 K": 19.7, "600 K": 34.6, "1000 K": 46.7}, "isochoric_heat_capacity_J_per_K_mol_atoms": {"50 K": 3.2, "100 K": 7.8, "200 K": 14.8, "298 K": 18.8, "600 K": 23.0, "1000 K": 24.2}, "isochoric_specific_heat_at_298_K_J_per_g_K": 0.403, "mean_on_site_force_constant_N_per_m": {"La": 153, "Ni": 219, "I": 854, "O": 215}, "rms_displacement_along_one_axis_at_298_K_Å": {"La": 0.079, "Ni": 0.075, "I": 0.063, "O": 0.092}, "rms_displacement_along_one_axis_at_0_K_Å": {"La": 0.035, "Ni": 0.04, "I": 0.029, "O": 0.057}, "rms_displacement_by_axis_at_298_K_Å": {"La": {"c": 0.067, "perpendicular to c": 0.084}, "Ni": {"c": 0.085, "perpendicular to c": 0.069}, "I": {"c": 0.067, "perpendicular to c": 0.061}, "O": {"c": 0.094, "perpendicular to c": 0.09}}}, "ground_state": {"method": "r²SCAN", "program": "dft", "energy_above_hull_meV_per_atom": 0, "magnetic_order": "antiferromagnetic"}, "notes_on_the_results": {"notes": ["For the interpolation, each force constant, apart from the dipoles' part, which is summed by Ewald's method, is shared among its pair's periodic images, with weights that fall as the seventh power of their distance, and the shares are then adjusted to meet Born and Huang's conditions of rotational invariance and zero stress. That leaves the modes at the superlattice's own wavevectors as they were calculated.", "At Γ the optical modes are at 39, 89, 105, 113, 121 (×2), 124, 126, 155, 173, 174, 210, 210, 218, 220, 244, 259, 275, 285, 285, 287, 288, 331, 331, 342, 349, 357, 409, 409, 425, 429, 451, 463, 468, 476, 476, 479, 527, 562, 595, 595, 603, 623, 627, 639, 657, 664, 664, 698, 712 and 714 cm⁻¹. That is without the field of a longitudinal wave, with which the highest is 737 cm⁻¹.", "On the zone's boundary, where a wave doubles the cell, the lowest mode at each point is 39 cm⁻¹ at q = (1/2, 0, 0), 56 cm⁻¹ at q = (0, 0, 1/2), 60 cm⁻¹ at q = (1/4, 0, 1/4), 68 cm⁻¹ at q = (1/4, 1/4, 1/4) and 92 cm⁻¹ at q = (1/2, −1/4, 1/4). The softest has 52% of its kinetic energy on La, 20% on O and 18% on I, and moves the atoms mostly perpendicular to c.", "The forces are those of its calculated antiferromagnetic order at 0 K.", "The dispersion's lines are in the reciprocal axes of the conventional cell, and run from Γ up to the wave that doubles the cell in which modes are counted, so each point also has the modes that are folded onto it. A point with * is interpolated, which is least sure for the lowest branches, and can make a real mode imaginary, or an imaginary one real. At ζ = 0 the longitudinal modes have their shift for that direction. The moments make some equivalent directions unlike. Each line is only one of those, and its indices don't say which.", "The remaining notes are on the crystal's structure and ground state.", "Without a U, the gap in r²SCAN of a compound with moments on an open d shell can be several times too narrow."]}, "run_times": {"this_property": ["r²SCAN single point, 247 runs (spin-polarised): from 58 s (36 atoms, 64 k-points) to 5.5 min (72 atoms, 32 k-points) on 16 vCPUs, summing to 9.6 h.", "PBEsol+U single point, 2 runs (36 atoms, spin-polarised): 20 s (30 k-points) and 40 s (80 k-points) on 16 vCPUs (Intel Xeon).", "PBEsol+U relaxation (36 atoms, 30 k-points, spin-polarised, 5 steps): 27 s on 16 vCPUs (Intel Xeon).", "PBEsol+U single point with band energies, 2 runs (36 atoms, 80 k-points, spin-polarised): 55 s (bands at 19 k-points) and 64 s (bands at 42 k-points) on 16 vCPUs.", "PBEsol+U DFPT permittivity and Born charges with their ground state (36 atoms, 36 k-points, further k-points of its own for the field's response, spin-polarised): 3.0 min on 16 vCPUs (Intel Xeon).", "phonopy, phonon spectrum and thermal properties from given force constants (18 atoms): 5 s on 4 vCPUs (AMD EPYC).", "phonopy, phonon spectrum and thermal properties from given force constants (18 atoms): 41 s on 1 vCPU (Intel Xeon).", "phonopy, phonon density of states from given force constants (18 atoms): 11 s on 1 vCPU (Intel Xeon).", "phonopy, phonon dispersion from given force constants (18 atoms): 1 s on 1 vCPU (Intel Xeon).", "Together these used 156 vCPU-hours."]}}